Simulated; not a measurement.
{"formula": "Co2MnSn", "space_group": "Fm-3m", "property": "relaxed structure and ground state", "method": {"name": "PBE+D3", "program": "dft", "in_general": "The crystal is relaxed with density functional theory in a plane-wave PAW code, using PBE+D3, with spin. That is PBE, a GGA functional, with the D3(BJ) correction for dispersion forces. DFT starts from a learned potential's guess (PET-MAD or PET-OMat) where that lies near the starting structure, and from the starting structure too where the guess goes far. A few collinear magnetic orders are tried wherever a moment survives, and the relaxation keeps the starting symmetry unless such an order lowers it. All this is at 0 K, for perfectly ordered crystals, without zero-point energy, spin–orbit coupling or a Hubbard U."}, "structure": {"cell": {"a": 5.926}, "sites": [["Co", "8c", 0.25, 0.25, 0.25], ["Mn", "4a", 0, 0, 0], ["Sn", "4b", 0.5, 0.5, 0.5]], "relaxed_in": "PBE+D3", "starting_structure": "a measured one from the Crystallography Open Database", "before_relaxation": {"space_group": "Fm-3m", "cell": {"a": 6.01}, "sites": [["Co", "8c", 0.25, 0.25, 0.25], ["Mn", "4a", 0, 0, 0], ["Sn", "4b", 0.5, 0.5, 0.5]]}}, "values": {"volume_Å3_per_atom": 13.01, "density_g_per_cm3": 9.3, "formation_energy_eV_per_atom": -0.14, "band_gap_eV": 0.0, "magnetic_order": "ferromagnetic", "net_spin_moment_μB_per_formula_unit": 5.02, "largest_atomic_spin_moment_μB": 3.1}, "measured": ["Measured at an unlisted temperature: a = 6.010 Å (Monatshefte für Chemie 107, 977, 1976; COD 1525316). The relaxed volume is 4.1% smaller."], "notes_on_the_results": {"notes": ["Relaxed Co₂MnSn: space group Fm-3m, 4 atoms in the primitive cell, 13.01 Å³ per atom, 9.30 g/cm³", "Neighbours: Co has 4 Sn at 2.57 Å, 4 Mn at 2.57 Å and 6 Co at 2.96 Å. Mn has 8 Co at 2.57 Å and 6 Sn at 2.96 Å. Sn has 8 Co at 2.57 Å and 6 Mn at 2.96 Å.", "Formation energy: −0.140 eV per atom, from ferromagnetic hcp Co (space group P6_3/mmc), antiferromagnetic γ-Mn (space group I4/mmm, not its usual form) and white Sn (space group I4_1/amd; PBE+D3 puts this form 49 meV per atom lower than grey Sn).", "Magnetism: ferromagnetic, with a net moment of 5.02 μB per formula unit (μ₀M = 1.124 T). The moments within atomic spheres, whose radii are about 0.4 of each atom's shortest bond and so grow with it, are Co 1.00, Mn 3.10, Sn −0.04 μB.", "This is the lowest state found from eight collinear starts. On the structure relaxed from parallel spins, rougher runs with fewer k-points give the states these energies in meV per Co or Mn atom, by the share of Mn–Mn pairs that are opposed: parallel, 0; half at 4.19 Å and 2/3 at 5.93 Å, +106; half at 4.19 Å and all at 5.93 Å, +129; 2/3 at 4.19 Å and none at 5.93 Å, +129. With each relaxed and with the full k-points, the best other state of this shape lies 127 meV per Co or Mn atom higher. One opposed order ends in a cell of another shape, which differs from this one by a strain of up to 9%, and lies 111 meV per Co or Mn atom above this state. That isn't a coupling of the spins, and isn't counted as one. An order that turns over less often, as with two layers up and two down, or unevenly, as with one spin in four, lies closer to parallel spins, at +106 meV per Co or Mn atom in the rougher runs, but isn't counted as the best other state. The list leaves out further states, from +148 up.", "Band gap (PBE+D3): none, so it is a metal. The density of states at the Fermi level, averaged over about 0.1 eV, is 0.32 per eV per atom. Its spin polarisation is 83%, in favour of the majority spin. It isn't a half-metal: the minority spin has a gap of 0.43 eV, but the Fermi level lies 0.12 eV below it."]}, "run_times": {"this_calculation": ["PBE+D3 single point, 13 runs (spin-polarised): from 2 s (4 atoms, 6×6×6 k-mesh) to 37 s (8 atoms, 810 k-points) on 4 vCPUs, summing to 3.0 min.", "PBE+D3 relaxation, 5 runs (spin-polarised): from 13 s (8 atoms, 384 k-points, 3 steps) to 9.2 min (8 atoms, 392 k-points, 12 steps) on 4 vCPUs, summing to 13 min.", "PBE+D3 relaxation, 2 runs (8 atoms, 392 k-points, spin-polarised): 51 s (4 steps) and 2.5 min (9 steps) on 16 vCPUs (Intel Xeon).", "PBE+D3 single point with band energies, 2 runs (4 atoms, 16×16×16 k-mesh, spin-polarised): 13 s (bands at 5 k-points) and 15 s (bands at 145 k-points) on 4 vCPUs (Intel Xeon).", "s-dftd3, D3 dispersion energies at several volumes (4 atoms): 1 s on 4 vCPUs (AMD EPYC).", "Together these used 2.0 vCPU-hours."]}}